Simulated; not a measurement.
{"formula": "ZnS2", "space_group": "Pa-3", "property": "an insulator's band gap by Slater's half-occupation idea, a semilocal stand-in for GW", "method": {"name": "the DFT-1/2 method, starting from the crystal as relaxed in r²SCAN", "program": "VASP 6.6.1; Quantum ESPRESSO 7.5 for the free atoms' tabulated potentials", "run_in": "PBEsol-1/2", "in_general": "Ferreira, Marques and Teles's method (2008) adds to PBEsol the change in an atom's potential on losing half an electron, cut off to give the widest gap. It is self-consistent, without spin–orbit coupling. Against Tran and Blaha's measured gaps (2017), ours average 0.3 eV too wide for 32 semiconductors (at worst 1.0), and too narrow for five wide-gap oxides (0.5), seven wide-gap halides (1.0), and copper(I) oxide and halides (0.9). Quantum ESPRESSO's atomic code gives that change in the potential, and VASP the levels. Our own scripts trim the change, add it to the PAW data, choose the shells and radii, and find the band edges.", "caveats": ["Its base functional and its rule for d shells were kept here partly because the alternatives overshot measured gaps further, and this crystal may have been among those compared."]}, "caution": "Some of these results are doubtful; see the notes after them.", "structure": {"cell": {"a": 5.949}, "sites": [["Zn", "4a", 0, 0, 0], ["S", "8c", 0.3994, 0.3994, 0.3994]], "relaxed_in": "r²SCAN", "starting_structure": "a calculated one from the Materials Project"}, "values": {"band_gap_in_PBEsol-1/2_in_eV": 1.68, "excess_of_the_least_direct_gap_over_the_band_gap_in_PBEsol-1/2_in_eV": 0.14}, "notes_on_the_results": {"notes": ["Band gap in PBEsol-1/2, by VASP, on the structure that r²SCAN gave: 1.68 eV, indirect, from Γ to a point near k = (0.23, 0.23, 0.23). The least direct gap is 1.82 eV, at Γ. Here k is in the reciprocal axes of the conventional cell.", "In plain PBEsol, the valence top's projection on the atoms' orbitals is 85% S p and 14% Zn d. A quarter of an electron was taken from S 3p, since its atoms are bonded to corrected atoms and share the hole with them.", "The radius was scanned on a coarser k-mesh, where plain PBEsol gives a gap of 1.30 eV. With S 3p's potential cut off at 1.34, 1.57 and 1.83 Å, the gap is 1.59, 1.68 and 1.64 eV, so 1.61 Å was taken, at the peak of a curve through those.", "With the correction, Zn 3d holds 16% of the top on that mesh, short of the quarter from which a shell is corrected. Correcting it too would give 1.91 eV there, in place of 1.68. That threshold is only a convention, and a like crystal may fall on its other side.", "With the correction, the projection is 83% S p and 16% Zn d at the valence top, and 45% S p, 24% S s and 17% Zn s at the conduction bottom.", "Band gap in r²SCAN itself, by our DFT code in the ground state: 1.81 eV, indirect, from Γ to a point near k = (0.23, 0.23, 0.23)."]}, "run_times": {"this_calculation": ["VASP, PBEsol-1/2 ground state and band-edge search, with the coarser runs that choose the correction (12 atoms, 54 k-points): 2.2 min on 16 vCPUs (AMD EPYC)."]}}